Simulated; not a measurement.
{"subject": "Diffusion of one Mo adatom on Ta(110) with Ni in a quarter of its top layer", "series": ["Adatoms on Ta(110) with Ni in a quarter of its top layer, in which the adatom changes", "Mo adatoms on Ta(110), with a solute in a quarter of its top layer, in which the solute changes"], "substrate": "The cell has Ni₄Ta₆₀ and one adatom, in 11.37 × 11.37 Å at 109°, and is 22.4 Å high. It was cut from the bcc crystal (a = 3.281 Å in PBEsol), with close-packed rows along x, and its lowest 32 atoms are held. The added element's arrangement is a chosen model, p(2×2), and wasn't compared with others, such as mixed, clustered or misfitted ones. The clean slab was relaxed in each semilocal method, also from one random shake, which found nothing lower by over 0.02 eV. No other reconstruction was tried, whatever the real face does.", "method": {"PBEsol": "Plane-wave PAW in the DFT code, with a cutoff of 420 eV (the middle of a smooth one), 3 × 3 k-points centred on Γ, Gaussian smearing of 0.15 eV extrapolated to zero, and a dipole correction. Sites and saddles were run without spin, unless a test of each found a lower magnetic state. Each site and saddle is converged to 0.03 eV/Å on DFT's own forces, and each saddle's DFT curvature along its path is negative or nearly zero, unless a doubt says otherwise. Forces had an SCF tolerance of 1e-6 eV an atom, which is looser than the default. Each energy had the default, and the program's search for lower electronic states. In a magnetic slab that search keeps the order of the slab's moments.", "r²SCAN+rVV10": "Converged in the same way at its own lattice constant (+0.4%), with a cutoff of 510 eV. Its points began at PBEsol's, and it had no search of its own for other sites or paths.", "RPBE": "Converged in the same way at its own lattice constant (+1.8%), with a cutoff of 420 eV. Its points began at PBEsol's, and it had no search of its own for other sites or paths.", "search": "The learned potential PET-OMat-S v1.0.0, corrected to this case's 38 PBEsol points, proposed the structures. From 13 unlike places it found 2 sites and traced 5 paths between sites, and 5 exchanges with one surface atom, of which DFT followed the lowest if it came within about 0.6 eV of the hops. Every energy here is DFT's, but which sites a saddle joins, and the stability of each point in other directions, rest on that corrected potential.", "left_out": "The energies have no zero-point or thermal part, and no spin–orbit coupling. The cell is neutral, and the surface has no defects but those named."}, "known_errors": ["No measurement on a strained, capped, alloyed or partly covered metal was compared. Against 87 measured barriers on flat faces, mostly of metals, r²SCAN+rVV10's median error is 26% (0.08 eV), more often too high than too low, which misses our mark of 20%. Between cases that share an adatom or a substrate and differ by over 0.1 eV, it has the right order in 169 of 186 pairs, with a mean error of 47% of the mean difference. The measurements have errors too, and those of different laboratories sometimes differ severalfold. On the 67 that all three have, the median errors are 25% in r²SCAN+rVV10, 26% in PBEsol and 19% in RPBE.", "Against 26 measured adsorption energies of metal atoms, nearly all on metals, r²SCAN+rVV10's median error is 26% (0.53 eV; always guessing the measured median gives 15%), and it binds too strongly in 21. That misses our mark of 10%.", "A harder search from other starts, begun on another potential, was made for 24 random cases of this sort. It changed none of 31 barriers by over 0.03 eV, and 2 more had a value in only one of the searches. Rearranged structures are only met by chance, and it met one over 0.1 eV below the usual search's lowest in 1 of those cases. In one its lowest site was 1.6 eV (20%) higher.", "In 15 random cases on flat metals, two more layers with a finer k-mesh and more vacuum changed barriers by a mean of 0.01 eV (2% of their mean size) and at most 0.03 eV, and adsorption energies by a mean of 0.04 eV (1% or less of their mean size) and at most 0.14 eV. In 1 case the larger cell gave no barrier. In one more the two cells' lowest sites were unlike structures, 2.8 eV apart.", "In 11 random cases on flat metals, a wider cell changed barriers by a mean of 0.01 eV (3% of their mean size) and at most 0.07 eV, and adsorption energies by a mean of 0.04 eV (1% of their mean size) and at most 0.11 eV. In one more the two cells' lowest sites were unlike structures, 1.1 eV apart."], "meanings": "An adsorption energy is from the clean slab and the free atom, and is negative where the atom binds. A barrier for hopping is the highest saddle on the lowest route that was found from the adatom's lowest site to a copy of it, less that site's energy. A structure counts as rearranged, and not as a site, if an atom of the slab has left its place, or if the adatom lies over 2 Å below where it would touch the slab from above (by covalent radii). In an exchange the adatom takes a surface atom's place, and that atom becomes the adatom. Its barrier also counts from the lowest site.", "doubts": ["Some of these results are doubtful; see the notes after them."], "energies_eV": {"barrier for hopping, in the easiest direction": {"PBEsol": 1.615, "r²SCAN+rVV10": 1.636, "RPBE": 1.43}, "barrier for exchange with a surface atom": {"PBEsol": 0.251, "r²SCAN+rVV10": 0.246, "RPBE": 0.326}, "adsorption energy": {"PBEsol": -5.963, "r²SCAN+rVV10": -4.97, "RPBE": -4.683}}, "agreement_between_methods": ["The barrier for hopping spans 0.206 eV among these 3 methods, or 13% of their mean size.", "The adsorption energy spans 1.280 eV among these 3 methods, or 25% of their mean size.", "Of the easiest hop and exchange, exchange is lower in PBEsol, r²SCAN+rVV10 and RPBE.", "They agree on the sign of each energy that more than one of them gives."], "rates_per_second": {"about": "At 25, 100, 250 and 400 °C, for crossing one copy of that saddle from the site that its barrier counts from, by transition-state theory with no tunnelling or recrossing. Every method takes PBEsol's prefactors, which treat the adatom alone, on a held slab, as a quantum harmonic oscillator. The prefactors haven't been checked against measurements, and an error of 0.1 eV in a barrier changes a rate 49-fold at 25 °C and 5.6-fold at 400 °C.", "hopping, in the easiest direction": {"prefactor": "4.4e12, 4.4e12, 4.4e12, 4.4e12 (from vibrations of 4.2, 4.5 and 5.5 THz at the site, and 3.7 and 6.5 THz across the saddle)", "PBEsol": "2.2e-15, 6.8e-10, 1.2e-3, 3.5e0", "r²SCAN+rVV10": "9.8e-16, 3.5e-10, 7.6e-4, 2.5e0", "RPBE": "3.0e-12, 2.1e-7, 7.3e-2, 8.6e1", "fastest_over_slowest": "3.0e3, 6.1e2, 96, 35"}, "exchange with a surface atom": {"prefactor": "4.4e12, 4.4e12, 4.4e12, 4.4e12 (assumed to be that for hopping in the easiest direction, so these rates may be tenfold off or more)", "PBEsol": "2.5e8, 1.8e9, 1.7e10, 5.8e10", "r²SCAN+rVV10": "3.1e8, 2.1e9, 1.9e10, 6.3e10", "RPBE": "1.4e7, 1.7e8, 3.2e9, 1.6e10", "fastest_over_slowest": "23, 12, 5.9, 4"}}, "routes_in_PBEsol": {"barrier for hopping, in the easiest direction": "Routes of this height span the whole plane. On the corrected potential one of them has 2 moves, of 3.4 and 2.4 Å, and advances by (-5.7, 0.0) Å.", "barrier for exchange with a surface atom": "On the corrected potential the Ni atom that is pushed out ends 3.1 Å from where the adatom was."}, "sites_and_saddles_in_PBEsol": {"lowest site": {"place": "a long bridge (the lattice's own site)", "nearest_neighbours_A": "1 Ni at 2.37, 1 Ta at 2.46, 2 Ta at 2.57", "height_over_the_clean_slab's_outermost_atom_A": 1.24, "most_displaced_atom_of_the_slab": "Ni, by 0.37 Å", "adatom's_Bader_charge_e": -0.35, "adatom's_Hirshfeld_moment_muB": 0.0, "change_in_the_work_function_eV": -0.19, "atoms_around_the_adatom_A": "Mo 0.00 0.00 0.00; Ni 1.09 1.54 -1.43; Ta -1.23 -1.74 -1.22; Ta 1.73 -1.46 -1.21; Ta -1.95 1.14 -1.21; Ta -0.07 -0.10 -3.27; Ta -0.08 3.94 -1.24; Ta 3.74 1.24 -1.24"}, "saddle of the hop": {"energy_over_the_lowest_site_eV": 1.615, "place": "a short bridge", "nearest_neighbours_A": "1 Ta at 2.36, 1 Ta at 2.37", "height_over_the_clean_slab's_outermost_atom_A": 1.79, "most_displaced_atom_of_the_slab": "Ta, by 0.16 Å", "adatom's_Bader_charge_e": -0.3, "adatom's_Hirshfeld_moment_muB": 0.0, "change_in_the_work_function_eV": -0.24, "adatom's_rough_share_of_the_motion_along_the_path": 0.86, "atoms_around_the_adatom_A": "Mo 0.00 0.00 0.00; Ta -1.51 0.04 -1.81; Ta 1.50 0.00 -1.83; Ta -0.38 -2.53 -1.70; Ni 0.44 2.62 -1.98; Ta -2.35 2.73 -1.77; Ni 2.42 -2.69 -2.02"}, "saddle of the exchange": {"energy_over_the_lowest_site_eV": 0.251, "nearest_neighbours_A": "1 Ni at 2.29, 1 Ta at 2.49, 1 Ta at 2.56, 1 Ta at 2.62, 1 Ta at 2.70", "height_over_the_clean_slab's_outermost_atom_A": 0.42, "most_displaced_atom_of_the_slab": "Ni, by 1.21 Å, with its neighbours 1 Mo at 2.29, 1 Ta at 2.38, 1 Ta at 2.45, 1 Ta at 2.47, 1 Ta at 2.81 Å", "adatom's_Bader_charge_e": -0.45, "adatom's_Hirshfeld_moment_muB": 0.0, "change_in_the_work_function_eV": 0.11, "adatom's_rough_share_of_the_motion_along_the_path": 0.41, "atoms_around_the_adatom_A": "Mo 0.00 0.00 0.00; Ni 1.78 1.40 -0.31; Ta -2.38 0.61 -0.36; Ta -1.31 -2.18 -0.27; Ta -0.22 -0.64 -2.53; Ta 1.63 -2.13 -0.36; Ta -1.07 2.08 -2.51; Ta -0.03 3.54 -0.38; Ta 2.66 -0.52 -2.47; Ta 1.79 2.20 -2.62; Ta -3.02 -0.63 -2.65"}, "end of the exchange": {"nearest_neighbours_A": "1 Ni at 2.41, 1 Ta at 2.67, 1 Ta at 2.74, 2 Ta at 2.79, 1 Ta at 2.80, 1 Ta at 2.81, 1 Ta at 3.17, 2 Ta at 3.18", "height_over_the_clean_slab's_outermost_atom_A": -0.03, "most_displaced_atom_of_the_slab": "Ni, by 2.51 Å, with its neighbours 1 Mo at 2.41, 1 Ta at 2.42, 1 Ta at 2.71, 1 Ta at 2.74 Å", "place": "in the place of the atom that it pushed out", "adatom's_Bader_charge_e": -0.43, "adatom's_Hirshfeld_moment_muB": 0.0, "change_in_the_work_function_eV": -0.02, "atoms_around_the_adatom_A": "Mo 0.00 0.00 0.00; Ni -0.97 -1.40 1.71; Ta 0.90 1.28 -2.17; Ta -0.99 -1.40 -2.14; Ta -0.99 2.60 0.04; Ta 2.79 -0.07 0.04; Ta -2.80 -0.15 0.10; Ta 0.80 -2.69 0.10; Ta -1.95 1.27 -2.15; Ta 1.85 -1.42 -2.15; Ta 1.83 2.59 0.05; Ta -2.01 -2.84 0.06"}, "other site 1": {"energy_over_the_lowest_site_eV": 0.244, "place": "0.2 Å from a threefold site", "nearest_neighbours_A": "1 Ni at 2.41, 2 Ta at 2.42, 1 Ta at 2.89", "height_over_the_clean_slab's_outermost_atom_A": 0.82, "most_displaced_atom_of_the_slab": "Ta, by 0.59 Å", "adatom's_Bader_charge_e": -0.36, "adatom's_Hirshfeld_moment_muB": 0.0, "change_in_the_work_function_eV": -0.02, "atoms_around_the_adatom_A": "Mo 0.00 0.00 0.00; Ni -1.77 1.25 -1.06; Ta 1.94 1.26 -0.72; Ta -0.54 -2.24 -0.72; Ta 0.45 -0.32 -2.84; Ta 2.29 -1.62 -0.79; Ta -0.46 2.37 -2.95; Ta -2.39 -0.36 -2.95; Ta 0.48 3.78 -0.78; Ta -3.41 -1.71 -0.78"}}, "clean_surface": {"work_function_eV": {"PBEsol": 4.45, "r²SCAN+rVV10": 4.49, "RPBE": 4.2}, "top_layer's_d_band_centre_from_the_Fermi_level_eV": {"PBEsol": {"Ni": -1.57, "Ta": 1.0}}, "largest_Hirshfeld_moment_of_an_atom_muB": {"PBEsol": 0.0, "r²SCAN+rVV10": 0.17, "RPBE": 0.0}}, "free_atom": {"moment_muB": {"PBEsol": 6.0, "r²SCAN+rVV10": 6.0, "RPBE": 6.0}}, "notes_on_the_results": {"doubts": ["The clean slab is magnetic in r²SCAN+rVV10 (up to 0.17 μB on an atom), but not in PBEsol and RPBE. That magnetism may be an error of the functional, which its values then carry."]}, "run_times": ["r²SCAN+rVV10 relaxation of a bulk metal in the DFT code (1 atoms): 12 s on 8 vCPUs (AMD EPYC).", "r²SCAN+rVV10 relaxation of a clean slab (64 atoms): 3,239 s on 16 vCPUs (AMD EPYC).", "PBEsol relaxation of a bulk metal in the DFT code (1 atoms): 8 s on 8 vCPUs (AMD EPYC).", "PBEsol relaxation of a clean slab, 2 runs (64 atoms): 139 to 510 s each on 16 vCPUs (AMD EPYC, Intel Xeon).", "search for sites and paths on the learned potential PET-OMat-S v1.0.0 (65 atoms): 218 s on 8 vCPUs (Intel Xeon).", "PBEsol single points that steer the search in the DFT code, 9 runs (65 atoms): 155 to 732 s each on 16 vCPUs (AMD EPYC, AMD EPYC 9755, Intel Xeon).", "search for sites and paths on the learned potential PET-OMat-S v1.0.0, corrected to the DFT points so far, 7 runs (65 atoms): 290 to 538 s each on 8 vCPUs (AMD EPYC).", "PBEsol points that settle a minimum, and its search for lower states, in the DFT code, 3 runs (65 atoms): 534 to 1,257 s each on 16 vCPUs (AMD EPYC, AMD EPYC 9755, Intel Xeon).", "PBEsol points that settle a saddle, and its search for lower states, in the DFT code, 3 runs (65 atoms): 591 to 976 s each on 16 vCPUs (AMD EPYC, AMD EPYC 9755, Intel Xeon).", "PBEsol single point of a clean slab, with the search for lower states, in the DFT code (64 atoms): 562 s on 16 vCPUs (AMD EPYC).", "PBEsol states of a free atom in the DFT code (1 atoms): 10 s on 8 vCPUs (AMD EPYC).", "PBEsol single points for the adatom's vibrations in the DFT code, 2 runs (65 atoms): 496 to 502 s each on 16 vCPUs (Intel Xeon).", "r²SCAN+rVV10 single point of a clean slab, with the search for lower states, in the DFT code (64 atoms): 175 s on one H100.", "r²SCAN+rVV10 states of a free atom in the DFT code (1 atoms): 32 s on 8 vCPUs (AMD EPYC).", "r²SCAN+rVV10 points that settle a minimum, and its search for lower states, in the DFT code, 2 runs (65 atoms): 2,614 to 6,801 s each on 16 vCPUs (Intel Xeon).", "r²SCAN+rVV10 points that settle a saddle, and its search for lower states, in the DFT code, 2 runs (65 atoms): 3,613 to 8,543 s each on 16 vCPUs (AMD EPYC, AMD EPYC 9755).", "RPBE relaxation of a bulk metal in the DFT code (1 atoms): 9 s on 8 vCPUs (AMD EPYC).", "RPBE relaxation of a clean slab, 2 runs (64 atoms): 117 to 976 s each on 16 vCPUs (AMD EPYC, Intel Xeon).", "RPBE single point of a clean slab, with the search for lower states, in the DFT code (64 atoms): 598 s on 16 vCPUs (AMD EPYC).", "RPBE states of a free atom in the DFT code (1 atoms): 9 s on 8 vCPUs (AMD EPYC).", "RPBE points that settle a minimum, and its search for lower states, in the DFT code, 2 runs (65 atoms): 694 to 1,259 s each on 16 vCPUs (AMD EPYC 9755, Intel Xeon).", "RPBE points that settle a saddle, and its search for lower states, in the DFT code, 2 runs (65 atoms): 1,659 to 1,748 s each on 16 vCPUs (AMD EPYC 9755).", "r²SCAN+rVV10 points that settle a saddle, and its search for lower states, in the DFT code (65 atoms): 148 s on one H100.", "RPBE points that settle a saddle, and its search for lower states, in the DFT code (65 atoms): 50 s on one H100."]}